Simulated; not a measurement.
{"formula": "Ni4Ir2In2C", "space_group": "P4/mmm", "property": "band gap", "method": {"name": "HSE06, without phonons or spin–orbit coupling", "program": "dft", "known_error": "In our tests HSE06 closed several narrow gaps, of up to 0.3 eV, and an optical one of 0.75 eV. A zero can also be false where the real crystal has a lower symmetry."}, "values": {"band_gap_eV": 0.0, "band_gap_with_spin_orbit_eV": null}, "structure": {"cell": {"a": 3.958, "c": 7.379}, "sites": [["Ni", "2e", 0, 0.5, 0.5], ["Ni", "2f", 0, 0.5, 0], ["Ir", "2g", 0, 0, 0.2639], ["In", "2h", 0.5, 0.5, 0.2605], ["C", "1a", 0, 0, 0]], "relaxed_in": "r²SCAN", "starting_structure": "a calculated one, made by putting other elements into a structure from the Materials Project or the Crystallography Open Database and relaxing it with the learned potential PET-OMat"}, "ground_state": {"method": "r²SCAN", "program": "dft", "energy_above_hull_meV_per_atom": 25, "band_gap_eV": 0.0, "band_gap_with_spin_orbit_eV": 0.0, "magnetic_order": "none"}, "notes_on_the_results": {"notes": ["HSE06 with spin–orbit coupling wasn't run, since so plain a metal would have no gap with it either."]}, "run_times": {"this_property": ["HSE06 single point with band energies (9 atoms, 128 k-points, bands at 7 k-points): 16 s on 16 vCPUs (AMD EPYC)."]}}